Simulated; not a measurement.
{"formula": "BiIn2SbO8", "space_group": "Cmmm", "property": "effective masses", "method": {"name": "r²SCAN without spin–orbit coupling or phonons, as the bare bands' conductivity masses, averaged over each edge's carriers at 300 K", "program": "The DFT code and BoltzTraP2 26.3.1"}, "notes": ["A carrier's mass is the harmonic mean over directions.", "The distance to the next band is the least at one k-point, among the states within 0.1 eV of the edge.", "Spin–orbit coupling on its heavy atoms can change the masses markedly.", "The remaining notes are on the crystal's structure and ground state.", "The gap of an oxide of Zn, Cd, In or tetravalent Sn in r²SCAN is often half the real one."], "caution": "Some of these results are doubtful; see the notes after them.", "structure": {"cell": {"a": 6.72, "b": 6.997, "c": 6.54}, "sites": [["Bi", "2a", 0, 0, 0], ["In", "4l", 0, 0.5, 0.2563], ["Sb", "2d", 0, 0, 0.5], ["O", "4g", 0.3039, 0, 0], ["O", "4h", 0.2911, 0, 0.5], ["O", "8n", 0, 0.1865, 0.2625]], "relaxed_in": "r²SCAN", "starting_structure": "a calculated one from the Alexandria database"}, "values": {"electron_mass_mₑ": 0.18, "electron_masses_by_direction_mₑ": {"along a": 0.16, "along c": 0.17, "along b": 0.21}, "electron_density_of_states_mass_mₑ": 0.17, "effective_density_of_conduction_states_at_300_K_per_cm3": 1.8e+18, "conduction_bottom_at": "Γ", "distance_to_the_next_conduction_band_eV": 4.02, "hole_mass_mₑ": 1.8, "hole_masses_by_direction_mₑ": {"along a": 1.4, "along c": 2.3, "along b": 2.3}, "hole_density_of_states_mass_mₑ": 1.8, "effective_density_of_valence_states_at_300_K_per_cm3": 5.9e+19, "valence_top_at": "Γ", "distance_to_the_next_valence_band_eV": 0.41}, "ground_state": {"method": "r²SCAN", "program": "dft", "energy_above_hull_meV_per_atom": 31, "magnetic_order": "none"}, "notes_on_the_results": {"notes": ["The gap of these bands, 0.31 eV, is well under HSE06's with spin–orbit coupling, 1.37, so a light band's mass is probably too light."], "on_the_method": {"known_error": "These bands' gap is far from HSE06's, which our tests don't cover, and a light band's mass can then be off by a factor of two or more."}}, "run_times": {"this_property": ["r²SCAN single point with band energies, 3 runs (12 atoms, 150 k-points): from 17 s (bands at 75 k-points) to 21 s (bands at 86 k-points) on 4 vCPUs (AMD EPYC), summing to 55 s.", "r²SCAN single point with band energies, 3 runs (12 atoms, 150 k-points): from 9 s (bands at 109 k-points) to 12 s (bands at 320 k-points) on 16 vCPUs (AMD EPYC), summing to 31 s.", "BoltzTraP2, band interpolation and Boltzmann transport (12 atoms, 3 bands, 295 irreducible k-points): 18 s on 4 vCPUs (AMD EPYC).", "Together these used 13 vCPU-minutes."]}}